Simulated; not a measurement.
{"formula": "BaYCuCoO5", "space_group": "P4mm", "property": "lattice thermal conductivity", "of": {"temperature_K": 300}, "method": {"name": "the phonons' Boltzmann equation with three-phonon, four-phonon and isotope scattering but none by spins, and wave-like tunnelling between branches, on forces from r²SCAN+U", "program": "The DFT code, phono3py 4.13 and FourPhonon 1.3, with our own scripts for the force constants", "known_error": "In our test of r²SCAN near 300 K on 44 crystals that are bonded in three dimensions, it lay typically 13% above single crystals' measured values and 50% above polycrystals', and one in ten was off by a factor of 2. None of those was a metal or a magnet, or held hydrogen."}, "notes": ["The crystal is taken as perfectly ordered, and any mixing of its elements on one kind of site, as in a solid solution, would usually lower the conductivity, and greatly if their masses differ widely.", "The conductivity is a mean over directions, for the perfect lattice as it is at 0 K, whether or not that survives to this temperature.", "The force constants were fitted to the forces in 66 randomly displaced supercells, with Born charges found by perturbation theory with PBEsol+U, on the crystal as relaxed in that, with a U of 3.32 eV on Co and 7 eV on Cu.", "The forces are those of the antiferromagnetic state that was calculated, at 0 K. Heat that the spins carry is left out, and so is their scattering of phonons. That scattering would lower the lattice's part, above all where the spins are disordered. In our test at 300 K, MnF₂, MnO and MnTe, and NiO and Fe₂O₃ with a U, came out at 0.7 to 1.4 times their measured conductivities, but Cr₂O₃ at 3.4 times.", "The strongest bonds set the cubic forces' share, which says little of a loosely held atom.", "The carriers' medians are weighted by the heat that each mode carries, and that of the free path needn't be the product of the other two. These medians follow whichever modes still carry the heat, so more scattering can raise them.", "The carriers' speed along a direction is only its part that way, and the figures that name no direction are of the mean.", "Branches are counted from the lowest at each wavevector.", "The phonons' mesh has 1,183 wavevectors, and a listed mode's share of the heat is that of all its equivalent wavevectors together. The modes nearest Γ also stand for the longer waves that the mesh misses, so their shares, and those of the lowest frequencies, depend on the mesh.", "Tunnelling between branches is in the conductivity, and is left out of the shares of the heat and of the medians.", "The heat capacity and the diffusivity too are the vibrations' alone.", "Wavevectors q are in the reciprocal axes of the conventional cell.", "The remaining notes are on the crystal's structure and ground state.", "r²SCAN binds monovalent Cu in oxides too weakly against divalent Cu and the metal, by about 0.1 eV for each Cu atom in our test against measurement. So it makes Cu₂O unstable against CuO and Cu, though the real one is stable.", "r²SCAN+U can choose the wrong magnetic order, or give one to a crystal that really has none."], "caution": "The crystal's structure or ground state is in some doubt; see the notes after the results.", "structure": {"cell": {"a": 3.866, "c": 7.622}, "sites": [["Ba", "1a", 0, 0, 0], ["Y", "1a", 0, 0, 0.4782], ["Cu", "1b", 0.5, 0.5, 0.2634], ["Co", "1b", 0.5, 0.5, 0.7228], ["O", "1b", 0.5, 0.5, 0.9567], ["O", "2c", 0.5, 0, 0.2835], ["O", "2c", 0.5, 0, 0.6543]], "relaxed_in": "r²SCAN+U (U = 2.3 eV on Co)", "starting_structure": "a calculated one from the Alexandria database"}, "values": {"conductivity_W_per_m_K": 4.9, "conductivity_by_axis_W_per_m_K": {"a": 6.0, "b": 6.0, "c": 2.6}, "isotopically_pure_conductivity_W_per_m_K": 4.9, "conductivity_in_100_nm_grains_W_per_m_K": 3.6, "conductivity_by_axis_within_one_100_nm_grain_W_per_m_K": {"a": 4.6, "b": 4.6, "c": 1.6}, "frequency_below_which_heat_is_carried_in_100_nm_grains_cm-1": {"50%": 102, "90%": 381}, "percent_of_heat_by_the_lowest_three_branches_in_100_nm_grains": 47, "lattice_thermal_diffusivity_mm2_per_s": 1.8, "isochoric_heat_capacity_MJ_per_m3_K": 2.71, "heat_carriers": {"median_free_path_nm": 16, "median_speed_km_per_s": 2.8, "median_lifetime_ps": 6.1, "percent_of_heat_capacity_that_carries_half_the_heat": 1.1}, "heat_carriers_along_the_best_direction": {"median_speed_km_per_s": 2.5, "median_lifetime_ps": 4.6, "percent_of_heat_capacity_that_carries_half_the_heat": 1.0}, "heat_carriers_along_the_worst_direction": {"median_speed_km_per_s": 2.0, "median_lifetime_ps": 15, "percent_of_heat_capacity_that_carries_half_the_heat": 0.13}, "frequency_below_which_heat_is_carried_cm-1": {"50%": 68, "90%": 300}, "percent_of_heat_by_frequency_cm-1": {"0 to 50": 38, "50 to 100": 25, "100 to 150": 12, "150 to 200": 7, "200 to 250": 6, "250 to 300": 3, "300 to 350": 2, "350 to 400": 2, "400 to 450": 2, "over 450": 4}, "percent_of_heat_by_branch": {"1": 14, "2": 25, "3": 22, "4": 5, "5": 5, "6": 3, "7 to 27": 25}, "modes_that_carry_the_most_heat": [{"branch": 2, "at": "q = (1/13, 0, 0)", "equivalent_wavevectors": 4, "frequency_cm-1": 29, "speed_km_per_s": 4.3, "lifetime_ps": 69, "percent_of_heat": 6.5}, {"branch": 3, "at": "q = (1/13, 0, 0)", "equivalent_wavevectors": 4, "frequency_cm-1": 42, "speed_km_per_s": 6.1, "lifetime_ps": 25, "percent_of_heat": 4.9}, {"branch": 3, "at": "q = (1/13, 0, 1/7)", "equivalent_wavevectors": 8, "frequency_cm-1": 50, "speed_km_per_s": 5.5, "lifetime_ps": 16, "percent_of_heat": 4.2}, {"branch": 3, "at": "q = (0, 0, 1/7)", "equivalent_wavevectors": 2, "frequency_cm-1": 30, "speed_km_per_s": 4.7, "lifetime_ps": 73, "percent_of_heat": 3.8}, {"branch": 2, "at": "q = (1/13, 0, 1/7)", "equivalent_wavevectors": 8, "frequency_cm-1": 34, "speed_km_per_s": 3.9, "lifetime_ps": 29, "percent_of_heat": 3.6}, {"branch": 1, "at": "q = (1/13, 0, 1/7)", "equivalent_wavevectors": 8, "frequency_cm-1": 26, "speed_km_per_s": 2.7, "lifetime_ps": 41, "percent_of_heat": 2.5}, {"branch": 3, "at": "q = (1/13, 1/13, 0)", "equivalent_wavevectors": 4, "frequency_cm-1": 66, "speed_km_per_s": 5.9, "lifetime_ps": 12, "percent_of_heat": 1.8}, {"branch": 3, "at": "q = (1/13, 1/13, 1/7)", "equivalent_wavevectors": 8, "frequency_cm-1": 69, "speed_km_per_s": 5.3, "lifetime_ps": 8.3, "percent_of_heat": 1.8}], "heat_capacity_weighted_anharmonic_linewidth_percent_of_frequency": 2.8, "cubic_forces_at_classical_thermal_displacements_percent_of_harmonic": 20, "four_phonon_percent_of_heat_carrying_phonons_scattering": 7, "tunnelling_percent_of_conductivity": 7}, "ground_state": {"method": "r²SCAN+U", "program": "dft", "energy_above_hull_meV_per_atom": 1, "magnetic_order": "antiferromagnetic"}, "notes_on_the_results": {"notes": ["The conductivity would be 7% higher without four-phonon scattering, and unchanged in the relaxation-time approximation.", "Our own correction for the longest sound waves, which phono3py's mesh samples poorly, gives 12% of the conductivity.", "The grains' walls are taken to scatter every phonon. The conductivity in grains includes 0.35 W/(m K) of tunnelling, which was calculated again with the walls' scattering added to the modes' widths. The values by axis within one grain include tunnelling.", "Tunnelling isn't calculated again for the mean values without four-phonon scattering and with one isotope of each element, but is held at 0.35 W/(m K).", "By the fitted force constants, the lowest optical mode at Γ is 93 cm⁻¹, moving the atoms mostly perpendicular to c, with 60% of its kinetic energy on Ba and 26% on Y; and the lowest mode of the waves that double the cell, at Z, is 56 cm⁻¹, moving the atoms mostly perpendicular to c, with 76% of its kinetic energy on Ba and 10% on O. A mode can be low because its atoms are heavy, so these shares needn't show which atom is held most loosely.", "A separate calculation of its harmonic spectrum, by frozen waves, found no imaginary mode at its own wavevectors.", "The remaining notes are on the crystal's structure and ground state.", "One compound that might be among its lowest competing phases, Cu₅Co₁₉O₃₂ (structure by analogy, space group R3m, with 56 atoms in its primitive cell), went uncalculated, so the energy above the hull may be too low.", "The crystal has moments on Cu, which has no U, and in our tests on such compounds the gap in r²SCAN+U was typically a third of HSE06's."]}, "run_times": {"this_property": ["Drawing of randomly displaced supercells: 2 s on 4 vCPUs (AMD EPYC).", "r²SCAN+U single point, 70 runs (spin-polarised): from 20 s (54 atoms, 6 k-points) to 1.9 min (90 atoms, 12 k-points) on 16 vCPUs (AMD EPYC), summing to 70 min.", "PBEsol+U single point, 6 runs (18 atoms, spin-polarised): from 11 s (32 k-points, light settings) to 41 s (256 k-points) on 4 vCPUs (AMD EPYC), summing to 2.2 min.", "PBEsol+U search for the lowest filling of the orbitals, 2 runs (18 atoms, 16 k-points, spin-polarised, light settings): 15 to 47 s each on 4 vCPUs (AMD EPYC).", "PBEsol+U relaxation (18 atoms, 100 k-points, spin-polarised, 8 steps): 23 s on 16 vCPUs (AMD EPYC).", "PBEsol+U single point with band energies, 2 runs (18 atoms, 200 k-points, spin-polarised): 18 s (bands at 24 k-points) and 27 s (bands at 62 k-points) on 16 vCPUs (AMD EPYC).", "PBEsol+U DFPT permittivity and Born charges with their ground state (18 atoms, 100 k-points, further k-points of its own for the field's response, spin-polarised): 61 s on 16 vCPUs (AMD EPYC).", "phono3py and FourPhonon, phonon Boltzmann transport with three-phonon scattering and randomly sampled four-phonon processes, after a fit of force constants to given forces (9 atoms, 1,183 three-phonon q-points): 3.7 min on 16 vCPUs (AMD EPYC).", "Together these used 20 vCPU-hours."]}}